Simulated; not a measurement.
{"reaction": "SnMe3(OSiH3) → SnMe2(OSiH3) + Me", "what": "Loss of Me from trimethyl(siloxo)tin as a radical, in the gas", "ligands": {"Me": "methyl", "OSiH3": "siloxo"}, "about": "Each species is calculated as one uncharged molecule in vacuum, in its lowest form found, whatever its form in a real solid, liquid or vapour. Molecules are chosen to fill series, and some have never been made.", "series": ["Loss of Me from MMe3(OSiH3) as a radical, in the gas", "Loss of Me from SnMe3Z as a radical, in the gas"], "method": {"program": "The DFT code, in Gaussian basis sets, with all electrons and scalar relativity (X2C).", "structures": "Shapes, conformers and spins were searched with the learned potential OrbMol-v2. The lowest few of each spin were then relaxed in PBE0-D3(BJ), which also gave the harmonic vibrations. That used x2c-TZVPPall on C and H, and the energies' basis on other atoms.", "energies": "Single points on those structures, each with a search for lower electronic states, in x2c-TZVPPall (quadruple zeta from K on) with added diffuse functions, and with no counterpoise correction. Open shells are unrestricted, and so is a singlet where that lowers it. Each species has the spin that is lowest in ωB97M-V, which is the main method. ωB97M(2) is a double hybrid.", "CCSD(T)": "On restricted Hartree–Fock orbitals, in x2c-TZVPPall, plus MP2's change on going to x2c-QZVPPall with added diffuse functions. Hf to Hg instead have cc-pwCVTZ-PP and cc-pwCVQZ-PP, with core potentials. The valence is correlated, with any shells just under it, and the rest is frozen. It isn't extrapolated to a complete basis.", "thermal_terms": "An ideal gas at 1 bar, of rigid rotors with PBE0-D3(BJ)'s unscaled harmonic vibrations. The entropy of modes under about 100 cm⁻¹ is damped by Grimme's formula. Only one conformer counts, so entropies and free energies of floppy molecules are rough. All the methods share these terms, and the spin–orbit shift.", "charges_and_bond_orders": "Intrinsic charges and spin populations come from the DFT code's own form of intrinsic atomic orbitals, and bond orders are Wiberg–Mayer indices in similar orbitals.", "spin_orbit_coupling": "Its shift is that of self-consistent two-component PBE0, in a triple-zeta basis with spin–orbit core potentials on heavy atoms. A light degenerate radical has its first-order lowering instead, and a free F, Cl or Br atom has its hydride's shift plus that lowering (an atom's from the DFT code's built-in PBE atom)."}, "check_against_measurements": "On 36 measured main-group bond enthalpies (nearly all to H, halogens or alkyls, and none of them to Ga or In), ωB97M-V is off by a mean of 10 kJ/mol (3.1%), and passes the marks that were set beforehand. Its changes between like molecules are 18% off, and 40 of the 40 clear ones have the right sign. The other methods' mean errors are PBE0-D3(BJ) 4.7% on 39, r²SCAN-D4 5.4% on 39, ωB97M(2) 3.3%, CCSD(T) 3.3% on 38. Cases that the two ωB97M functionals were probably fitted to don't count for those.", "check_of_the_search": "Of 139 random reactions that were searched again, with 2.5 times the effort and other random starts, 0 of 263 species and 2 of 32 saddles came out over 4 kJ/mol lower. The largest fall in a barrier was 41 kJ/mol (13%). The reaction enthalpies moved by a mean of 0.1 kJ/mol (0.04%). That leaves out 1 whose repeat hadn't ended.", "products_less_reactants": {"enthalpy_at_298_K_kJ_per_mol": {"ωB97M-V": 292.0, "PBE0-D3(BJ)": 282.4, "r²SCAN-D4": 262.2, "ωB97M(2)": 296.3, "CCSD(T)": 293.0}, "agreement": "The 5 values agree on its sign. They span 34 kJ/mol, or 12% of ωB97M-V's.", "its_parts_kJ_per_mol": {"ωB97M-V electronic energy": 306.6, "spin–orbit shift": -0.2, "PBE0-D3(BJ) zero-point energy": -18.5, "heating to 298 K": 4.0}, "PBE0-D3(BJ)_entropy_at_298_K_J_per_mol_K": 153, "ωB97M-V_Gibbs_energy_at_1_bar_kJ_per_mol": {"298 K": 246, "500 K": 214, "700 K": 182}, "D3(BJ)_dispersion's_part_of_PBE0's_value_kJ_per_mol": 7.9}, "the_broken_bond_in_PBE0-D3(BJ)": {"ligand": "Me", "distances_Å": {"Sn–C": 2.138}, "bond_order": 0.86, "relaxed_force_constant_N_per_m": 217, "ligand's_intrinsic_charge_e": -0.28, "ligand's_Bader_charge_e": -0.37, "electronic_energy_to_part_the_unrelaxed_fragments_kJ_per_mol": 330, "their_relaxation_afterwards_kJ_per_mol": {"the rest": -2, "the ligand": -31}}, "ceilings_on_the_rate": {"method": "A rough ceiling, as no path was searched: the equilibrium constant, times the rate at which the two products would rejoin if every collision of hard spheres 5 Å across did so, and at most kT/h. A barrier to rejoining, a change of spin or the need to line up makes the real rate lower, perhaps by powers of ten. It's the forward rate alone, in the high-pressure limit, so a small molecule at a reactor's pressure can be far slower, and a surface far faster. The rates aren't checked against measurements, and an error of 10 kJ/mol changes one 8-fold at 300 °C. The methods share their entropies, whose error can be tenfold too, and isn't in the spread.", "200 °C": {"log10_of_the_rate_per_s": {"ωB97M-V": -14.1, "PBE0-D3(BJ)": -13.0, "r²SCAN-D4": -10.8, "ωB97M(2)": -14.6, "CCSD(T)": -14.2}, "spread_across_methods_in_powers_of_ten": 3.8, "in_ωB97M-V": {"set_by": "the products' parting", "ΔH_kJ_per_mol": 292, "log10_of_the_prefactor_of_exp(−ΔH/RT)_per_s": 18.1}}, "300 °C": {"log10_of_the_rate_per_s": {"ωB97M-V": -8.5, "PBE0-D3(BJ)": -7.6, "r²SCAN-D4": -5.8, "ωB97M(2)": -8.9, "CCSD(T)": -8.6}, "spread_across_methods_in_powers_of_ten": 3.1, "in_ωB97M-V": {"set_by": "the products' parting", "ΔH_kJ_per_mol": 291, "log10_of_the_prefactor_of_exp(−ΔH/RT)_per_s": 18.1}}, "400 °C": {"log10_of_the_rate_per_s": {"ωB97M-V": -4.5, "PBE0-D3(BJ)": -3.8, "r²SCAN-D4": -2.2, "ωB97M(2)": -4.9, "CCSD(T)": -4.6}, "spread_across_methods_in_powers_of_ten": 2.6, "in_ωB97M-V": {"set_by": "the products' parting", "ΔH_kJ_per_mol": 291, "log10_of_the_prefactor_of_exp(−ΔH/RT)_per_s": 18.0}}}, "species": [{"species": "SnMe3(OSiH3)", "name": "trimethyl(siloxo)tin", "formula": "C3H12OSiSn", "spin": "singlet", "starts_relaxed": {"by the learned potential": 24, "by DFT, until clearly higher": 3}, "in_PBE0-D3(BJ)": {"bonds_to_the_centre": [{"ligand": "Me", "count": 3, "distances_Å": {"Sn–C": 2.138}, "bond_order": 0.86, "relaxed_force_constant_N_per_m": 217, "ligand's_intrinsic_charge_e": -0.28}, {"ligand": "OSiH3", "count": 1, "distances_Å": {"Sn–O": 1.987}, "bond_order": 0.66, "relaxed_force_constant_N_per_m": 279, "ligand's_intrinsic_charge_e": -0.55}], "angles_degrees": {"C–Sn–C": [114, 115], "C–Sn–O": [103, 105]}, "centre's_charge_e": {"intrinsic": 1.39, "Bader": 1.82}, "dipole_moment_D": 2.94, "highest_filled_level_eV": -7.7, "orbital_gap_eV": 7.16, "zero_point_energy_kJ_per_mol": 359.2, "entropy_at_298_K_J_per_mol_K": 475, "strongest_harmonic_infrared_bands_[cm⁻¹,km/mol]": [[784, 222], [989, 211], [1004, 416], [2159, 158], [2208, 152]], "atoms_Å": "Sn 0.000 0.000 0.000; C -2.009 -0.301 -0.666; H -2.361 0.587 -1.190; H -2.668 -0.495 0.180; H -2.046 -1.151 -1.347; C 0.919 -1.729 0.839; H 1.967 -1.516 1.050; H 0.423 -2.022 1.764; H 0.861 -2.552 0.128; C 0.264 1.786 1.141; H -0.312 1.744 2.065; H -0.069 2.643 0.555; H 1.318 1.912 1.384; Si 0.815 1.136 -3.018; O 1.060 0.297 -1.654; H -0.230 0.508 -3.878; H 2.079 1.209 -3.798; H 0.360 2.532 -2.735"}}, {"species": "SnMe2(OSiH3)", "name": "dimethyl(siloxo)tin", "formula": "C2H9OSiSn", "spin": "doublet", "⟨S²⟩_in_ωB97M-V": 0.753, "starts_relaxed": {"by the learned potential": 24, "by DFT, until clearly higher": 3}, "in_PBE0-D3(BJ)": {"bonds_to_the_centre": [{"ligand": "Me", "count": 2, "distances_Å": {"Sn–C": 2.164}, "bond_order": 0.89, "relaxed_force_constant_N_per_m": 185, "ligand's_intrinsic_charge_e": -0.25}, {"ligand": "OSiH3", "count": 1, "distances_Å": {"Sn–O": 1.989}, "bond_order": 0.72, "relaxed_force_constant_N_per_m": 275, "ligand's_intrinsic_charge_e": -0.54}], "angles_degrees": {"C–Sn–C": [113], "C–Sn–O": [101, 103]}, "centre's_charge_e": {"intrinsic": 1.04, "Bader": 1.37}, "centre's_intrinsic_spin_population": 0.71, "dipole_moment_D": 2.63, "highest_filled_level_eV": -5.88, "orbital_gap_eV": 2.87, "zero_point_energy_kJ_per_mol": 262.5, "entropy_at_298_K_J_per_mol_K": 433, "strongest_harmonic_infrared_bands_[cm⁻¹,km/mol]": [[983, 542], [994, 211], [2166, 132], [2192, 155], [2205, 142]], "atoms_Å": "Sn 0.000 0.000 0.000; C 1.038 -0.817 -1.714; H 1.241 -0.025 -2.431; H 0.382 -1.563 -2.166; H 1.973 -1.283 -1.405; C -0.811 -1.532 1.284; H -0.009 -2.108 1.743; H -1.428 -1.076 2.056; H -1.428 -2.181 0.660; Si -2.049 1.849 -1.911; O -1.670 0.730 -0.796; H -3.214 1.387 -2.712; H -0.911 2.099 -2.847; H -2.400 3.151 -1.279"}}, {"species": "Me", "name": "methyl radical", "formula": "CH3", "smiles": "[CH3]", "spin": "doublet", "⟨S²⟩_in_ωB97M-V": 0.753}], "run_times": ["search over shapes, conformers and spins, with the learned potential OrbMol-v2, 3 runs (4 to 18 atoms): 14 to 77 s each on 4 vCPUs (AMD EPYC).", "PBE0-D3(BJ) relaxations and vibrations, in the DFT code, 2 runs (14 to 18 atoms): 234 to 389 s each on 8 vCPUs (AMD EPYC).", "single points in four functionals, with PBE0's charges and bond orders, in the DFT code, 2 runs (14 to 18 atoms): 78 s each on 8 vCPUs (AMD EPYC).", "PBE0-D3(BJ) relaxations and vibrations, in the DFT code (4 atoms): 14 s on 4 vCPUs (Intel Xeon).", "single points in four functionals, with PBE0's charges and bond orders, in the DFT code (4 atoms): 15 s on 4 vCPUs (AMD EPYC).", "PBE0 single points without and with spin–orbit coupling, in the DFT code (18 atoms): 7 s on 8 vCPUs (AMD EPYC).", "CCSD(T) in a triple-zeta basis, and MP2 in a quadruple-zeta one, in the DFT code, 2 runs (14 to 18 atoms): 222 to 455 s each on 16 vCPUs (AMD EPYC, Intel Xeon).", "PBE0 single points without and with spin–orbit coupling, in the DFT code, 2 runs (4 to 14 atoms): 3 to 66 s each on 4 vCPUs (AMD EPYC).", "CCSD(T) in a triple-zeta basis, and MP2 in a quadruple-zeta one, in the DFT code (4 atoms): 4 s on 4 vCPUs (AMD EPYC).", "PBE0-D3(BJ) single points of the two unrelaxed fragments, in the DFT code (14 atoms): 9 s on 4 vCPUs (AMD EPYC)."]}